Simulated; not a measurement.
{"formula": "RhZn", "space_group": "Pm-3m", "property": "vacancy", "of": {"defect": "Rh vacancy", "charge": 0}, "method": {"name": "r²SCAN supercell, relaxed in a fixed cell", "program": "dft", "known_error": "In 25 pure metals the vacancy's energy was 0.3 eV from the measured one on average and up to 1.1 eV off; no alloy or metallic compound was checked, and of magnetic compounds only two oxides, whose O vacancies were 0.3 and 0.9 eV too high."}, "notes": ["It is in a supercell of 64 atoms that repeats every 10.3 Å.", "In the compound the chemical potential of Rh is at most its element's, and wherever it is lower, the vacancy costs less by as much."], "structure": {"cell": {"a": 2.985}, "sites": [["Rh", "1a", 0, 0, 0], ["Zn", "1b", 0.5, 0.5, 0.5]], "relaxed_in": "r²SCAN", "starting_structure": "a calculated one from the Materials Project"}, "values": {"formation_energy_with_its_atom_put_in_its_element_eV": 1.14, "the_same_with_no_atom_moved_eV": 1.25, "element_as": "fcc Rh (space group Fm-3m)", "change_of_net_moment_muB": 0.0}, "ground_state": {"method": "r²SCAN", "program": "dft", "energy_above_hull_meV_per_atom": 0, "magnetic_order": "none"}, "notes_on_the_results": {"notes": ["Relaxing moves the nearest atoms: 8 Zn by 0.08 Å inwards; 6 Rh by 0.03 Å outwards.", "A learned potential (PET-OMat) gave DFT its first guess, and found no other low minimum by pushing the atoms around this vacancy."]}, "run_times": {"this_property": ["The learned potential PET-OMat, relaxations of a supercell with a vacancy (63 atoms, 1 defect position): 26 s on 16 vCPUs (Intel Xeon).", "r²SCAN relaxation in a fixed cell, 2 runs (3×3×3 k-mesh, 4 steps): 19 s (64 atoms) and 21 s (63 atoms) on 16 vCPUs (AMD EPYC).", "r²SCAN single point, 3 runs (63 atoms): from 21 s (3×3×3 k-mesh, spin-polarised) to 33 s (6×6×6 k-mesh) on 16 vCPUs (AMD EPYC), summing to 78 s.", "r²SCAN single point, 3 runs: from 4 s (2 atoms, 864 k-points) to 30 s (63 atoms, 3×3×3 k-mesh) on 4 vCPUs (AMD EPYC), summing to 41 s.", "Together these used 41 vCPU-minutes.", "Its runs, timed or not, include those on the perfect crystal, but not any shared ones behind its element's energy."]}}